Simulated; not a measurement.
{"formula": "CoTaTe3", "space_group": "P2_1/m", "property": "magnetic ground state among collinear orders", "method": {"name": "r²SCAN+rVV10", "program": "dft", "known_error": "On metals of V to Ni other than oxides and halides in our tests, it told rightly whether a magnet has a net moment or is an antiferromagnet in 82 of 96, made strong magnets' net moments 14% too large on average, and gave moments to 13 of 22 that have no magnetic order. Its competing phases and elements may have used any of our builds. Put on one zero, their energies agreed within 0.13 meV per atom in nine of ten, but about one magnetic run in fifty ended in another state."}, "notes": ["The moments are spins alone, and a site's is that within a sphere whose radius is about 0.4 of its atom's shortest bond.", "A label such as Te1 counts that element's sites, in the structure's order.", "The values with spin–orbit coupling rest on a further run, with no atom moved and the spins started along c. All the others leave it out.", "Plain r²SCAN's moments in the antiferromagnetic metals that we tested were about right where the measured ones are large, but 1 to 2 μB too high where those are about 2 μB or less. Plain r²SCAN also gives moments, small or large, to many metals that have no magnetic order."], "caution": "Some of these results are doubtful; see the notes after them.", "values": {"magnetic_order": "antiferromagnetic", "kind_of_order_is_decided_in_this_method": false, "net_moment_μB_per_formula_unit": 0.0, "site_moments_μB": {"Co": [1.6, -1.6], "Ta": [0.03, -0.03], "Te1": [0.03, -0.03]}, "with_spin_orbit": {"sizes_of_spin_moments_μB": {"Co": 1.59}}, "without_it_on_the_same_k_points": {"sizes_of_spin_moments_μB": {"Co": 1.6}}, "list_of_orders": [{"order": "the ground state's order (spins opposed in none of the Co–Co pairs at 2.65 Å, all at 6.97 Å and none at 8.58 Å)", "energy_meV_per_magnetic_atom": -4.3}, {"order": "spins opposed in none of the Co–Co pairs at 2.65 Å, all at 6.97 Å and all at 8.58 Å", "energy_meV_per_magnetic_atom": -3.0}, {"order": "parallel spins", "energy_meV_per_magnetic_atom": 0}, {"order": "spins opposed in none of the Co–Co pairs at 2.65 Å, none at 6.97 Å and all at 8.58 Å", "energy_meV_per_magnetic_atom": 1.1}, {"order": "spins opposed in all of the Co–Co pairs at 2.65 Å, all at 6.97 Å and all at 8.58 Å", "energy_meV_per_magnetic_atom": 105}]}, "structure": {"cell": {"a": 7.5, "b": 3.631, "c": 10.287, "beta": 112.66}, "sites": [["Co", "2e", 0.0198, 0.25, 0.4124], ["Ta", "2e", 0.9709, 0.25, 0.7971], ["Te", "2e", 0.2389, 0.25, 0.6771], ["Te", "2e", 0.3114, 0.25, 0.3419], ["Te", "2e", 0.785, 0.25, -0.0005]], "relaxed_in": "r²SCAN+rVV10", "starting_structure": "a calculated one, made by putting other elements into a structure from the Materials Project or the Crystallography Open Database and relaxing it with the learned potential PET-OMat"}, "ground_state": {"method": "r²SCAN+rVV10", "program": "dft", "energy_above_hull_meV_per_atom": 44}, "notes_on_the_results": {"notes": ["By their coarse meshes of k-points, the list's energies can be several meV off.", "The magnetic order is undecided, since the lowest states are too close to rank with confidence. One of them has a net moment of 1.6 μB per formula unit, and the values are for another. Spins are parallel out to 5.78 Å, and opposed in all of the Co–Co pairs at 6.96 Å and in none at 7.26 Å. The spins form alternating (100) layers, 6.9 Å apart.", "This is the lowest state found from 16 collinear starts. The list's distances and energies, per Co, are from rougher runs with fewer k-points, on the structure relaxed from parallel spins. With the two compared states relaxed and with the full k-points, this state lies 3.3 meV per Co below parallel spins. The list leaves out further states, from +53 up."]}}